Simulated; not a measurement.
{"formula": "K2Tl2SnCl6", "space_group": "C2/m", "property": "spin–orbit splittings at the band edges", "method": {"name": "r²SCAN with spin–orbit coupling", "program": "dft", "known_error": "In our tests on 11 semiconductors with no atom heavier than tellurium, r²SCAN's split-off energies were typically 5% under the measured ones (in Carrier and Wei, arXiv:cond-mat/0403409), while its gaps are usually too narrow, and its spin splittings have had only one test against measurement (Sakano et al., arXiv:1205.3005)."}, "notes": ["The bands, and so the gap, were made self-consistent with spin–orbit coupling, with no atom moved.", "The crystal has an inversion, which with time reversal keeps every level twofold, so no band's spins are split.", "Coordinates of k are in the reciprocal axes of the conventional cell.", "The remaining notes are on the crystal's structure and ground state.", "Without spin–orbit coupling, the gap in r²SCAN+rVV10 of a halide of Tl or Pb is typically about 10% too narrow.", "With spin–orbit coupling a gap in r²SCAN+rVV10 is usually too narrow, so it needn't be nearer the real one than the gap without."], "values": {"r²SCAN_gap_without_the_coupling_eV": 3.0, "r²SCAN_gap_with_the_coupling_eV": 2.77, "valence_top_at": "Γ", "conduction_bottom_at": "zone-boundary point k = (0, 1, 0)", "valence_spin_splitting_meV": 0, "valence_spin_splitting_coefficient_α_eV_Å": 0, "conduction_spin_splitting_meV": 0, "conduction_spin_splitting_coefficient_α_eV_Å": 0}, "structure": {"cell": {"a": 7.785, "b": 12.862, "c": 7.577, "beta": 109.17}, "sites": [["K", "4g", 0, 0.3407, 0], ["Tl", "4h", 0, 0.1794, 0.5], ["Sn", "2a", 0, 0, 0], ["Cl", "4i", 0.22, 0, 0.7634], ["Cl", "8j", 0.2271, 0.1581, 0.2208]], "relaxed_in": "r²SCAN+rVV10", "starting_structure": "a calculated one from the Alexandria database"}, "ground_state": {"method": "r²SCAN+rVV10", "program": "dft", "energy_above_hull_meV_per_atom": 50, "magnetic_order": "none"}, "notes_on_the_results": {"notes": ["Without the coupling, neither edge is a threefold level that lies clear of the other bands, so no split-off energy is given."]}, "run_times": {"this_property": ["r²SCAN single point, 2 runs (11 atoms): 9 s (3×3×3 k-mesh) and 22 s (5×5×5 k-mesh) on 4 vCPUs (Intel Xeon).", "r²SCAN single point with band energies (11 atoms, 3×3×3 k-mesh, bands at 73 k-points): 9 s on 16 vCPUs (Intel Xeon).", "r²SCAN single point with band energies (11 atoms, 3×3×3 k-mesh, bands at 10 k-points): 9 s on 4 vCPUs (Intel Xeon).", "r²SCAN+SOC single point with band energies (11 atoms, 3×3×3 k-mesh, with a search for the band edges over many further k-points): 5 s on 16 vCPUs (AMD EPYC).", "Together these used 6.4 vCPU-minutes."]}}